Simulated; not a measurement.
{"conductor": "RuAl (CsCl type)", "space_group": "Pm-3m (221)", "shape": "a free-standing (100) film with both faces ending in Al", "atoms_in_the_bare_cut's_repeat": "Al7Ru6", "nominal_thickness_nm_at_r²SCAN's_lattice": 1.94, "series": ["The (100) films of RuAl (CsCl type) with both faces ending in Al", "Conductors' bare films of about 1.8 nm in thickness"], "about": "The ballistic conductance counts the channels that are open along the current, with the atoms at rest. It's the most that this perfect periodic structure could pass, with ideal contacts, and isn't a resistivity: a real line conducts far less once it's longer than a mean free path, and roughness can scatter its surface's states most.", "method": "Plane-wave PAW DFT in VASP, in r²SCAN, PBEsol, RPBE and PBEsol+SOC, at 450 eV, with the datasets Al and Ru_pv, about 15 Å of vacuum and no dipole correction. The structure is r²SCAN's, and in PBEsol and RPBE it's scaled evenly to that method's own bulk volume, without being relaxed again. PBEsol+SOC adds spin–orbit coupling to PBEsol's converged potential, without further self-consistency. The self-consistent run, which gives the work function, has a Gaussian smearing of 0.06 eV, and k-points that span 60 Å or more. In its fixed potential we took the bands and their slopes at 1160 k-points in r²SCAN, on a mesh that is 3 times as fine near the Fermi level. Our own script then continued each level linearly across its cell of that mesh, found the chemical potential at 300 K, and averaged the number of open channels over the electrons' energies. The bulk's values are calculated likewise, along the same direction. The nominal thickness is that of a layer that holds the conductor's atoms at the bulk's mean volume for an atom. The excess energy is at 0 K, over as much of the bulk crystal as its atoms make, with the rest as Al metal. That is a lower bound, as the conductor may form a richer compound before it can stand beside that element. 1 fΩ m² is 10⁻¹⁵ Ω m², and one quantum is 77.5 µS.", "structure_found_by": "It's a flat cut through the crystal. It keeps r²SCAN's bulk lattice along its plane, in the shortest repeat. PBEsol relaxed all its atoms, both as cut and from a shaken start with no symmetry. The shaken one ended no lower, to within 6 meV, so r²SCAN then relaxed the other. Longer repeats and other packings weren't searched, so it needn't be the lowest form, and a real film might reconstruct or break up. r²SCAN's relaxation has 0.1 eV of smearing, and k-points that span 40 Å or more. With those it also tried a start with parallel moments and one with mixed signs. No moment of 0.1 μB stayed that lowers the cell by 3 meV, so the final runs start with no spin.", "tests": "Our sums gave free electrons' exact conductance within 1% in one, two and three dimensions, but they can miscount at a node or a small gap, usually upwards, unless the mesh there is very fine. Several metals' bulk conductances are within about 1% of those that a second code, our DFT code, gave by another method, and CoSi's and CuAl2's within 3%. A finer mesh moved most tested bulks' by at most about 1%. In seven films, of Cu, Ru, Mo, NiAl, MoP, CoSi and NbAs, a cutoff of 600 eV, 5 Å more vacuum, denser k-points or a finer mesh for the bands moved r²SCAN's conductance by at most 1.1%, its excess energy by 0.4% and its work function by 0.03 eV (0.7%). ", "lab_check": "The conductance hasn't been checked against measurements. The work functions missed our check, on 24 clean faces of ten elements, in films of 1.5 nm or more, against Derry, Kern and Worth's recommended values (as arXiv:1902.07811 quotes them). On average r²SCAN's were 0.28 eV (5.9%) off, PBEsol's 0.20 eV (4.2%) and RPBE's 0.41 eV (8.7%), mostly too low, where our mark was 5%. Their changes between faces were 38 to 43% off, against a mark of 35%, though about 89% had the right sign.", "results": {"r²SCAN": {"ballistic_conductance_along": {"[010]": {"in_quanta_of_2e2_over_h_per_nm_of_width": 24.8, "per_area_of_the_cross_section_per_fOhm_m2": 0.992, "the_bulk's_per_fOhm_m2": 1.27, "over_the_bulk's": 0.783, "quanta_with_the_chemical_potential_shifted_by_eV": {"-0.2": 30.1, "-0.1": 27.2, "+0.1": 22.5, "+0.2": 19.6}, "conductivity_over_the_bulk's_if_all_states_had_one_lifetime": 0.751}, "[011]": {"in_quanta_of_2e2_over_h_per_nm_of_width": 25.5, "per_area_of_the_cross_section_per_fOhm_m2": 1.02, "the_bulk's_per_fOhm_m2": 1.36, "over_the_bulk's": 0.75, "quanta_with_the_chemical_potential_shifted_by_eV": {"-0.2": 31.3, "-0.1": 28.1, "+0.1": 22.9, "+0.2": 19.9}, "conductivity_over_the_bulk's_if_all_states_had_one_lifetime": 0.751}}, "density_of_states_at_the_chemical_potential_per_eV_and_atom_of_the_conductor": 0.594, "the_bulk's_density_of_states": 0.773, "work_function_eV": 3.17, "excess_energy_eV_per_atom": 0.056, "excess_energy_per_nominal_surface_J_m2": 0.65}, "PBEsol": {"lengths_scaled_by": 0.9978, "ballistic_conductance_along": {"[010]": {"in_quanta_of_2e2_over_h_per_nm_of_width": 25.2, "per_area_of_the_cross_section_per_fOhm_m2": 1.01, "the_bulk's_per_fOhm_m2": 1.28, "over_the_bulk's": 0.788, "quanta_with_the_chemical_potential_shifted_by_eV": {"-0.2": 30.7, "-0.1": 28.2, "+0.1": 22.4, "+0.2": 19.6}, "conductivity_over_the_bulk's_if_all_states_had_one_lifetime": 0.744}, "[011]": {"in_quanta_of_2e2_over_h_per_nm_of_width": 25.9, "per_area_of_the_cross_section_per_fOhm_m2": 1.04, "the_bulk's_per_fOhm_m2": 1.37, "over_the_bulk's": 0.757, "quanta_with_the_chemical_potential_shifted_by_eV": {"-0.2": 31.6, "-0.1": 29.0, "+0.1": 22.8, "+0.2": 19.9}, "conductivity_over_the_bulk's_if_all_states_had_one_lifetime": 0.744}}, "density_of_states_at_the_chemical_potential_per_eV_and_atom_of_the_conductor": 0.65, "the_bulk's_density_of_states": 0.794, "work_function_eV": 3.24, "excess_energy_eV_per_atom": 0.07, "excess_energy_per_nominal_surface_J_m2": 0.82}, "RPBE": {"lengths_scaled_by": 1.0125, "ballistic_conductance_along": {"[010]": {"in_quanta_of_2e2_over_h_per_nm_of_width": 24.7, "per_area_of_the_cross_section_per_fOhm_m2": 0.973, "the_bulk's_per_fOhm_m2": 1.24, "over_the_bulk's": 0.784, "quanta_with_the_chemical_potential_shifted_by_eV": {"-0.2": 30.4, "-0.1": 27.7, "+0.1": 21.9, "+0.2": 18.7}, "conductivity_over_the_bulk's_if_all_states_had_one_lifetime": 0.744}, "[011]": {"in_quanta_of_2e2_over_h_per_nm_of_width": 25.3, "per_area_of_the_cross_section_per_fOhm_m2": 0.998, "the_bulk's_per_fOhm_m2": 1.33, "over_the_bulk's": 0.752, "quanta_with_the_chemical_potential_shifted_by_eV": {"-0.2": 31.3, "-0.1": 28.5, "+0.1": 22.3, "+0.2": 19.0}, "conductivity_over_the_bulk's_if_all_states_had_one_lifetime": 0.744}}, "density_of_states_at_the_chemical_potential_per_eV_and_atom_of_the_conductor": 0.679, "the_bulk's_density_of_states": 0.855, "work_function_eV": 3.13, "excess_energy_eV_per_atom": 0.052, "excess_energy_per_nominal_surface_J_m2": 0.59}, "PBEsol+SOC": {"lengths_scaled_by": 0.9978, "ballistic_conductance_along": {"[010]": {"in_quanta_of_2e2_over_h_per_nm_of_width": 24.7, "per_area_of_the_cross_section_per_fOhm_m2": 0.99, "the_bulk's_per_fOhm_m2": 1.26, "over_the_bulk's": 0.783, "quanta_with_the_chemical_potential_shifted_by_eV": {"-0.2": 30.4, "-0.1": 27.9, "+0.1": 22.4, "+0.2": 19.8}, "conductivity_over_the_bulk's_if_all_states_had_one_lifetime": 0.726}, "[011]": {"in_quanta_of_2e2_over_h_per_nm_of_width": 24.9, "per_area_of_the_cross_section_per_fOhm_m2": 0.998, "the_bulk's_per_fOhm_m2": 1.34, "over_the_bulk's": 0.747, "quanta_with_the_chemical_potential_shifted_by_eV": {"-0.2": 30.6, "-0.1": 28.1, "+0.1": 22.5, "+0.2": 19.8}, "conductivity_over_the_bulk's_if_all_states_had_one_lifetime": 0.726}}, "density_of_states_at_the_chemical_potential_per_eV_and_atom_of_the_conductor": 0.622, "the_bulk's_density_of_states": 0.787}}, "agreement_on_the_conductance_per_area": {"[010]": {"range_across_methods_as_percent_of_their_mean": 4, "it_is": "below the bulk's in every method"}, "[011]": {"range_across_methods_as_percent_of_their_mean": 4, "it_is": "below the bulk's in every method"}}, "inside_the_film": {"about": "In r²SCAN. The shares of the conductance along [010] weigh each state by its projections on the atoms' spheres, which favour d orbitals.", "layers": 13, "spacings_of_the_top_layers_in_the_bulk_and_here_A": [[1.492, 1.227], [1.492, 1.564], [1.492, 1.476]], "percent_of_the_conductance_by_layer_from_the_top": [["Al", 0.6], ["Ru", 9.3], ["Al", 0.5], ["Ru", 18.0], ["Al", 0.7], ["Ru", 20.6], ["Al", 0.7], ["Ru", 20.6], ["Al", 0.7], ["Ru", 18.0], ["Al", 0.5], ["Ru", 9.3], ["Al", 0.6]]}, "structure_in_r²SCAN": {"repeat_A": [[2.983, 0.0, 0.0], [0.0, 2.983, 0.0]], "currents'_directions": {"[010]": [1.0, 0.0, 0.0], "[011]": [0.707, 0.707, 0.0]}, "atoms_A": [["Al", 1.492, 1.492, 7.71], ["Ru", 2.983, 2.983, 8.937], ["Al", 1.492, 1.492, 10.501], ["Ru", 2.983, 2.983, 11.977], ["Al", 1.492, 1.492, 13.468], ["Ru", 2.983, 2.983, 14.962], ["Al", 1.492, 1.492, 16.45], ["Ru", 2.983, 2.983, 17.938], ["Al", 1.492, 1.492, 19.432], ["Ru", 2.983, 2.983, 20.923], ["Al", 1.492, 1.492, 22.399], ["Ru", 2.983, 2.983, 23.963], ["Al", 1.492, 1.492, 25.19]]}, "run_times": ["r²SCAN relaxation of a bulk crystal, in VASP, 3 runs (1 to 2 atoms): 12 to 28 s each on 16 vCPUs (AMD EPYC).", "r²SCAN bands of a bulk crystal, in VASP (2 atoms): 431 s on 16 vCPUs (Intel Xeon).", "PBEsol relaxation of a bulk crystal, in VASP, 4 runs (1 to 2 atoms): 6 to 12 s each on 16 vCPUs (AMD EPYC, Intel Xeon).", "PBEsol bands of a bulk crystal, in VASP (2 atoms): 132 s on 16 vCPUs (Intel Xeon).", "RPBE relaxation of a bulk crystal, in VASP, 4 runs (1 to 2 atoms): 6 to 16 s each on 16 vCPUs (AMD EPYC).", "RPBE bands of a bulk crystal, in VASP (2 atoms): 176 s on 16 vCPUs (Intel Xeon).", "PBEsol bands with spin–orbit coupling of a bulk crystal, in VASP (2 atoms): 924 s on 16 vCPUs (AMD EPYC).", "PBEsol relaxation of a film, in VASP, 2 runs (13 atoms): 264 to 648 s each on 16 vCPUs (AMD EPYC, Intel Xeon).", "r²SCAN relaxation of a film, in VASP (13 atoms): 410 s on 16 vCPUs (AMD EPYC).", "r²SCAN single point of a film, in VASP, 2 runs (13 atoms): 592 to 669 s each on 16 vCPUs (AMD EPYC, Intel Xeon).", "r²SCAN bands of a film, in VASP (13 atoms): 5,467 s on 16 vCPUs (AMD EPYC).", "r²SCAN single point of a bulk crystal, in VASP, 2 runs (1 to 2 atoms): 20 to 62 s each on 16 vCPUs (AMD EPYC, Intel Xeon).", "PBEsol bands of a film, in VASP (13 atoms): 2,699 s on 16 vCPUs (Intel Xeon).", "PBEsol single point of a bulk crystal, in VASP, 2 runs (1 to 2 atoms): 5 to 20 s each on 16 vCPUs (AMD EPYC).", "RPBE bands of a film, in VASP (13 atoms): 3,230 s on 16 vCPUs (AMD EPYC).", "RPBE single point of a bulk crystal, in VASP, 2 runs (1 to 2 atoms): 37 to 64 s each on 16 vCPUs (AMD EPYC).", "PBEsol bands with spin–orbit coupling of a film, in VASP (13 atoms): 17,940 s on 16 vCPUs (AMD EPYC)."]}